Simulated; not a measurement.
{"formula": "K2ZnPd2O6", "space_group": "C2/m", "property": "band gap", "method": {"name": "HSE06, without phonons or spin–orbit coupling, but for the values that name the coupling", "program": "dft", "known_error": "We have no test on such crystals, and in our tests on nine compounds of Pd, Pt or Ir without moments, none an oxide, fluoride or chloride, HSE06 missed the measured gap by 0.3 eV on average, either way."}, "notes": ["If this gap lies between the filled and the empty d levels of Pd, excitations within that shell can absorb light far below it.", "HSE06's band edges were sought on its k-mesh, at points where the ground state's bands lie at or near their edges, and where its own levels pointed to a narrower gap. So a place that symmetry doesn't fix is usually taken from those bands, and is only rough.", "Coordinates of k are in the reciprocal axes of the conventional cell."], "values": {"band_gap_eV": 3.07, "gap_type": "indirect, but nearly direct", "valence_top_at": "near k = (0.25, 1, 0.31)", "conduction_bottom_at": "near k = (0.65, 0.01, −0.38)", "least_direct_gap_eV": 3.08, "least_direct_gap_at": "near k = (0.71, 0, −0.3)", "band_gap_with_spin_orbit_eV": 3.07}, "structure": {"cell": {"a": 5.308, "b": 9.261, "c": 6.307, "beta": 105.57}, "sites": [["K", "4g", 0, 0.1635, 0], ["Zn", "2c", 0, 0, 0.5], ["Pd", "4h", 0, 0.334, 0.5], ["O", "4i", 0.2909, 0, 0.3297], ["O", "8j", 0.2258, 0.1734, 0.6691]], "relaxed_in": "r²SCAN", "starting_structure": "a calculated one from the Alexandria database"}, "ground_state": {"method": "r²SCAN", "program": "dft", "energy_above_hull_meV_per_atom": 0, "band_gap_eV": 1.76, "magnetic_order": "none"}, "notes_on_the_results": {"notes": ["At their nearest, the two edges' k-points lie 0.16 Å⁻¹ apart.", "Spin–orbit coupling doesn't change the gap in r²SCAN on this structure, and so is taken not to change HSE06's."]}, "run_times": {"this_property": ["HSE06 single point with band energies (11 atoms, 80 k-points, bands at 6 k-points): 18 s on 16 vCPUs (Intel Xeon).", "r²SCAN+SOC single point with band energies (11 atoms, 80 k-points, with a search for the band edges over many further k-points): 15 s on 16 vCPUs (Intel Xeon).", "Together these used 8.8 vCPU-minutes.", "Of these, the runs added for a study of the band edges with spin–orbit coupling (methods run: r²SCAN+SOC) used 4.0 vCPU-minutes.", "A calculation may also rest on runs that weren't added for it."]}}